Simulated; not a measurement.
{"formula": "LaInS3", "space_group": "Pnma", "property": "point defect", "of": {"defect": "Zr on La's site"}, "method": {"name": "HSE06 supercell at one k-point, with the atoms held where r²SCAN left them after a search in PBEsol, and corrected for its size", "program": "VASP 6.6.1, with our DFT code for the band gap and the permittivities, and pydefect 0.10.1 for the correction"}, "notes": ["Charges from +2 to −1 were calculated, in a supercell of 80 atoms whose images lie 11.4 Å apart. There, at one mean-value k-point, away from Γ, VASP relaxed 14 defect structures with PBEsol, and then, with r²SCAN, the best at each charge that the defect held. A relaxation stops, often at its first step in the second functional, once it is predicted to gain under 4 meV more in the first or 8 meV in the second, and that gain is counted. One that runs out of steps may have up to 50 meV left. The size correction (after Kumagai and Oba) uses a static permittivity of 24 to 25 by axis.", "VASP then ran HSE06 on five of the defect's structures and on the perfect cell, with the atoms held. Those are the states that were stable in r²SCAN or might become so, with any other spin that lay lowest in PBEsol but that neither of the two could hold, and the hybrid hasn't tested any other charge. The valence-band top is the perfect cell's highest level, moved by r²SCAN's step from its k-point to the true top, and the gap of 1.8 eV is HSE06's by our DFT code.", "Where Zr has a partly filled d or f shell, its levels are less sure, since its structures and spins come from semilocal functionals, and a hybrid too can misplace such a shell. Much of the conduction-band bottom lies on La, whose 4f levels r²SCAN misplaces, so the defect's levels are less sure than usual.", "Only the nearest neighbours are listed, so longer bonds may be left out.", "The remaining notes are on the crystal's structure and ground state.", "The gap in r²SCAN is typically 20 to 30% too narrow, by our tests."], "structure": {"cell": {"a": 8.061, "b": 4.034, "c": 13.656}, "sites": [["La", "4c", 0.0942, 0.25, 0.1692], ["In", "4c", 0.3387, 0.25, 0.9414], ["S", "4c", 0.1824, 0.25, 0.783], ["S", "4c", 0.3491, 0.25, 0.5118], ["S", "4c", 0.4756, 0.25, 0.1151]], "relaxed_in": "r²SCAN", "starting_structure": "a calculated one from the Open Quantum Materials Database"}, "values": {"host_band_gap_eV": 1.79, "stable_charges": [2, 1, -1], "further_charges_may_be_stable": true, "transition_levels": [{"charges": "+2/+1", "above_valence_band_eV": 0.52, "below_conduction_band_eV": 1.27}, {"charges": "+1/-1", "above_valence_band_eV": 1.51, "below_conduction_band_eV": 0.29}]}, "ground_state": {"method": "r²SCAN", "program": "our DFT code", "energy_above_hull_meV_per_atom": 20, "magnetic_order": "none"}, "notes_on_the_results": {"notes": ["As the Fermi level rises through the gap, the defect's charge goes from +2 to +1, then −1. (+2/+1) lies 0.52 eV above the valence-band top and 1.27 eV below the conduction-band bottom. (+1/−1) lies 1.51 eV above the valence-band top and 0.29 eV below the conduction-band bottom. It takes more than one electron at once, but there the charge 0 lies 0.03 eV higher, so near that a negative U isn't shown.", "Counting from the valence-band top, the study from r²SCAN's energies, in the same gap, has (+2/+1) at 0.53 eV; (+1/−1) at 1.57 eV.", "At a charge of +1, it has 9 S at 2.68 to 3.23 Å, where La had 9 S at 2.98 to 3.17 Å. At a charge of +2, with one unpaired electron and 51% of the atoms' spin on one S, it has 6 S at 2.55 to 2.83 Å, where La had 9 S at 2.98 to 3.17 Å (of which 3 S are now 3.55 to 3.97 Å away), and lies 0.7 Å off the site. At a charge of −1, it has 6 S at 2.51 to 3.21 Å and 1 In at 2.83 Å, where La had 9 S at 2.98 to 3.17 Å (of which 3 S are now 4.02 to 4.24 Å away), and lies 1.1 Å off the site."], "on_the_method": {"known_error": "Twenty donors' levels were 0.13 eV from measured ones on average, but the eight deeper than 0.1 eV were 0.3 off and the worst 1.2."}}, "run_times": {"this_property": ["Our DFT code, r²SCAN single point (20 atoms, 24 k-points): 8 s on 4 vCPUs (AMD EPYC 9R45).", "Our DFT code, HSE06 single point with band energies (20 atoms, 32 k-points, bands at 2 k-points): 3.7 min on 32 vCPUs (Intel Xeon).", "Our DFT code, r²SCAN single point with band energies (20 atoms, 48 k-points, bands at 4 k-points): 32 s on 4 vCPUs (Intel Xeon Platinum 8488C).", "Our DFT code, r²SCAN DFPT Γ-point phonons, permittivity and Born charges with their ground state (20 atoms, 36 k-points, further k-points of its own for the field's response): 98 s on 16 vCPUs (AMD EPYC).", "pydefect, finite-size charge corrections, 22 runs: 2 to 4 s each on 4 vCPUs, summing to 62 s.", "Its runs, timed or not, include those on the perfect crystal, and the semilocal search for the defect's structures."]}}